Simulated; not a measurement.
{"formula": "Cs3SrNi2F9", "space_group": "P-3m1", "property": "magnetic ordering temperature, exchange couplings and magnons", "method": {"name": "r²SCAN+U (U = 2.4 eV on Ni) fit to collinear orders' energies, with a classical Monte Carlo", "program": "The DFT code and UppASD 6.0.2", "known_error": "On oxides and fluorides with a U it was mostly too low, and came within a quarter of the measured ordering temperature for 7 of 9 in our first test but only 1 of 11 in a second, where it gave 0.1 to 2 times the measured one, and it was far too high for a ferromagnetic iodide."}, "notes": ["The couplings are from the energies of collinear orders, with the relaxed crystal held. 12 runs were made, in cells of up to 30 atoms. The k-meshes have 18 to 36 points.", "The Curie–Weiss temperature is much rougher than an ordering temperature, and can have the wrong sign where couplings compete.", "A coupling's neighbours are the number of such pairs that an atom of its first site has, on average.", "With the same couplings, quantum spins S would have mean-field and Curie–Weiss temperatures (S + 1)/S times as large as these classical ones.", "With a U the couplings and magnons may still be too strong. Classical spins order too low, which can hide that in the temperature.", "The remaining notes are on the crystal's structure and ground state.", "In our tests on five chlorides and bromides, the gap in r²SCAN with a U was up to 1.5 eV too narrow. We have tested no fluoride, whose gap may be several eV too narrow.", "r²SCAN+U can choose the wrong magnetic order, or give one to a crystal that really has none."], "caution": "Some of these results are doubtful; see the notes after them.", "structure": {"cell": {"a": 6.149, "c": 7.575}, "sites": [["Cs", "1a", 0, 0, 0], ["Cs", "2d", "1/3", "2/3", 0.3244], ["Sr", "1b", 0, 0, 0.5], ["Ni", "2d", "1/3", "2/3", 0.8469], ["F", "3e", 0.5, 0, 0], ["F", "6i", 0.1812, 0.8188, 0.6888]], "relaxed_in": "r²SCAN+U (U = 2.4 eV on Ni)", "starting_structure": "a calculated one from the Alexandria database"}, "values": {"neel_temperature_K": 29, "mean_field_temperature_K": 81, "curie_weiss_temperature_K": -83, "model_keeps_the_order": true, "magnon_bandwidth_meV": 21, "fastest_magnon_speed_km_per_s": 7.9, "mean_spins_with_what_they_induce_μB": {"Ni": 2.0}, "chief_couplings": [{"pair": "Ni–Ni", "distance_Å": 4.24, "neighbours": 3, "spins": "opposed", "J_meV": -7.06}, {"pair": "Ni–Ni", "distance_Å": 6.15, "neighbours": 6, "spins": "parallel", "J_meV": -0.06}]}, "ground_state": {"method": "r²SCAN+U", "program": "dft", "energy_above_hull_meV_per_atom": 32, "magnetic_order": "antiferromagnetic"}, "notes_on_the_results": {"notes": ["They are fitted to E = −Σ J e·e over pairs of unit vectors, so a positive J favours parallel spins. There are 5 couplings, out to 7.6 Å, which take in those of longer bonds. Of the couplings, 3 are too small to tell from none, and taken as none. The fit misses the energies by 0.12 meV per spin, where those energies span 21 meV per spin.", "All of one atom's couplings add up to: Ni +20.9 meV. In such a sum each counts as positive where it favours this order. In the model, parallel spins lie 21 meV per spin above this order, with the structure held.", "In the model this order is stable against every small turn, so no spiral, canting or other order lies lower.", "In one direction its order has next to no stiffness, since its layers or chains are hardly coupled or since couplings cancel, and a lone layer or chain of such spins never quite orders. So the Monte Carlo's figure is only an estimate: the temperature at which the order spreads across the finite sample that was simulated, or across one of its layers. Whether and where the real crystal orders would depend on its anisotropy and on quantum fluctuations, which are left out.", "The magnons are from linear spin-wave theory without anisotropy. The long waves' speed in the slowest direction couldn't be settled."]}, "run_times": {"this_property": ["r²SCAN+U single point, 2 runs (15 atoms, 36 k-points, spin-polarised): 10 to 12 s each on 4 vCPUs (Intel Xeon).", "r²SCAN+U single point, 10 runs (30 atoms, spin-polarised): from 8 s (36 k-points) to 21 s (18 k-points) on 16 vCPUs (Intel Xeon), summing to 2.1 min.", "UppASD, classical Heisenberg Monte Carlo temperature scan with the model's ground state and spin waves (2 spins and 9 couplings per cell, supercells of some thousands of spins): 27 s on 16 vCPUs (AMD EPYC).", "Together these used 43 vCPU-minutes."]}}